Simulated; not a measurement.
{"formula": "MnFe2SnN", "space_group": "P4/mmm", "property": "magnetocrystalline anisotropy and orbital moments", "method": {"name": "r²SCAN with spin–orbit coupling, in the projected form, by second variation, summed by tetrahedra, without the spins' canting", "program": "dft", "known_error": "On 20 ferromagnetic metals in our tests, given their measured structures and orders, it had the measured easy direction for 16 and the anisotropy constant within a factor of two for 10, but another order can reverse its sign. r²SCAN has no unique form for spins that can tilt. On 60 random magnets with small cells, in the DFT code but with smearing, older PAW data and coarser k-meshes, the spin–orbit part in its multicollinear form, which we trust less, differed from the projected form's by a median of 21%, and had the other sign for 6."}, "notes": ["In the calculated order, spins are parallel out to 2.77 Å, and opposed in all of the Fe–Mn pairs at 2.85 Å and in none of the Fe–Fe pairs at 3.92 Å. The real crystal's pattern can be another.", "The anisotropy is for 0 K, and includes the dipolar energy. We haven't tested the orbital moments against measurements.", "The remaining notes are on the crystal's structure and ground state.", "r²SCAN can give a metal moments that are too large, or that the real one lacks, and can choose the wrong order.", "r²SCAN puts the magnetic metals Cr, Fe and Co too low in energy beside many of their compounds, so this crystal's energy above the hull may be too high."], "values": {"anisotropy_constant_MJ_per_m3": -1.36, "anisotropy_energy_meV_per_magnetic_atom": -0.18, "easy_plane_at_right_angles_to": "c", "direction_is_clear_of_the_k_point_error": true, "field_that_turns_it_out_of_the_plane_T": 11, "spin_magnetisation_T": 0.31, "orbital_moments_μB": {"spins along c": {"Mn": 0.037, "Fe": 0.033, "N": 0.005}, "spins along a": {"Mn": 0.013, "Fe": 0.063, "N": 0.0}}}, "structure": {"cell": {"a": 3.923, "c": 4.122}, "sites": [["Mn", "1a", 0, 0, 0], ["Fe", "2e", 0, 0.5, 0.5], ["Sn", "1c", 0.5, 0.5, 0], ["N", "1b", 0, 0, 0.5]], "relaxed_in": "r²SCAN", "starting_structure": "a calculated one from the Alexandria database"}, "ground_state": {"method": "r²SCAN", "program": "dft", "energy_above_hull_meV_per_atom": 165, "magnetic_order": "ferrimagnetic"}, "notes_on_the_results": {"notes": ["Spin–orbit coupling is added to the collinear state by second variation. In r²SCAN the spin moments within atomic spheres are Mn −3.05, Fe 2.35, N 0.07 μB. The magnetic atoms are taken to be those of Mn and Fe.", "The spins lie in the plane at right angles to c. Along c they cost 0.179 meV per magnetic atom more, so K = −1.36 MJ/m³, to within about 0.07 from the k-points and how they are summed.", "In meV per magnetic atom, the energy along a less that along c is made of −0.112 from spin–orbit coupling in second variation with smearing, −0.002 from removing the smearing and −0.065 from the dipolar fields between the atoms (without a sample's shape). Half the change in each element's spin–orbit energy is Mn +0.009, Fe +0.026, Sn −0.155, N +0.000. That splits what two elements cause together equally between them, and would add up to the first part if second order were exact.", "Orbital moments are means over a site's atoms, projected on orthogonalised (Löwdin) atomic orbitals, in second variation, and positive where parallel to the atom's spin.", "As a magnet it has no easy axis, and so no magnetic hardness.", "The dipolar part is summed over the spin density of the run without spin–orbit coupling. It leaves out each atom's field on itself, taking an atom to be all the points that lie nearest to it. With touching spheres as the atoms, it would be −0.063 meV per magnetic atom, in place of −0.065.", "In its projected form, r²SCAN sees the spin density only along the direction that is being tested, so a tilt of the spins away from that direction has no exchange field. Symmetry lets the spins cant when they lie along some of these directions. The projected form leaves out the energy of that canting, which can exceed the whole anisotropy, and reverse its sign.", "The finest k-mesh has 5,488 points. The directions' energies are summed on it by tetrahedra, which have no smearing but converge more slowly with the k-mesh. The density, the spin and orbital moments and the elements' shares have a Gaussian smearing of 0.1 eV. The PAW data and the cutoff, of 561 eV, are the defaults of the DFT code."]}, "run_times": {"this_property": ["r²SCAN single point (5 atoms, 686 k-points, spin-polarised): 45 s on 4 vCPUs (Intel Xeon).", "NumPy and SciPy, dipolar sum over the spin density: 7 s on 4 vCPUs (Intel Xeon).", "r²SCAN single point with force-theorem magnetic anisotropy, continued from the converged state (5 atoms, 686 k-points, 5,488-point k-mesh for the non-self-consistent bands, spin-polarised): 5.4 min on 4 vCPUs (Intel Xeon).", "Together these used 25 vCPU-minutes."]}}